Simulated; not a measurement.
{"formula": "Bi2Te2S", "space_group": "R-3m", "property": "effective masses", "method": {"name": "r²SCAN+rVV10 without spin–orbit coupling or phonons, as the bare bands' conductivity masses, averaged over each edge's carriers at 300 K", "program": "The DFT code and BoltzTraP2 26.3.1", "known_error": "In our tests on two lead chalcogenides, of whose gaps spin–orbit coupling takes much, masses without it were about four times the measured ones or more."}, "notes": ["A carrier's mass is the harmonic mean over directions.", "The distance to the next band is the least at one k-point, among the states within 0.1 eV of the edge.", "The remaining notes are on the crystal's structure and ground state.", "The ground state's two gaps alone don't show whether spin–orbit coupling has inverted the bands.", "Without spin–orbit coupling, the gap in r²SCAN+rVV10 of a compound of Pb, Bi or Po can be far wider than the real one, as it is in PbTe and Bi₂Te₃.", "With spin–orbit coupling a gap in r²SCAN+rVV10 is usually too narrow, unless the bands are inverted, so it needn't be nearer the real one than the gap without."], "caution": "Some of these results are doubtful; see the notes after them.", "structure": {"cell": {"a": 4.256, "c": 30.54}, "sites": [["Bi", "6c", 0, 0, 0.3901], ["Te", "6c", 0, 0, 0.2185], ["S", "3a", 0, 0, 0]], "relaxed_in": "r²SCAN+rVV10", "starting_structure": "a measured one from the Crystallography Open Database"}, "values": {"electron_mass_mₑ": 0.13, "electron_masses_by_direction_mₑ": {"in the ab plane": 0.1, "along c": 0.26}, "electron_density_of_states_mass_mₑ": 0.13, "effective_density_of_conduction_states_at_300_K_per_cm3": 1.1e+18, "conduction_bottom_at": "Γ", "distance_to_the_next_conduction_band_eV": 0.71, "hole_mass_mₑ": 0.28, "hole_masses_by_direction_mₑ": {"in the ab plane": 0.28, "along c": 0.28}, "hole_density_of_states_mass_mₑ": 0.25, "effective_density_of_valence_states_at_300_K_per_cm3": 3.2e+18, "valence_top_at": "Γ", "distance_to_the_next_valence_band_eV": 0.71}, "ground_state": {"method": "r²SCAN+rVV10", "program": "dft", "energy_above_hull_meV_per_atom": 0, "magnetic_order": "none"}, "notes_on_the_results": {"notes": ["Spin–orbit coupling, which is left out, takes much of HSE06's gap, so the real masses may be far from these, and even several times lighter.", "Spin–orbit coupling may invert these bands, which would make these masses false.", "The remaining notes are on the crystal's structure and ground state.", "Learned potentials relaxed some other structures of this formula and put them higher, and DFT didn't calculate them, so one may still be lower."]}, "run_times": {"this_property": ["r²SCAN+rVV10 single point with band energies, 3 runs (5 atoms, 169 k-points): from 14 s (bands at 49 k-points) to 23 s (bands at 141 k-points) on 4 vCPUs (Intel Xeon), summing to 55 s.", "r²SCAN+rVV10 single point with band energies, 3 runs (5 atoms, 169 k-points): from 8 s (bands at 248 k-points) to 19 s (bands at 320 k-points) on 16 vCPUs, summing to 37 s.", "BoltzTraP2, band interpolation and Boltzmann transport (5 atoms, 2 bands, 516 irreducible k-points): 31 s on 4 vCPUs (AMD EPYC).", "Together these used 16 vCPU-minutes."]}}